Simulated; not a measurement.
{"formula": "TiSnSe2", "space_group": "P-6m2", "property": "relaxed structure and formation energy", "method": {"name": "r²SCAN", "program": "dft", "known_error": "On compounds other than oxides and halides in our tests, it missed measured formation enthalpies by 0.06 eV per atom and volumes by 1.6% on average. Its competing phases and elements may have used any of our builds. Put on one zero, their energies agreed within 0.13 meV per atom in nine of ten, but about one magnetic run in fifty ended in another state."}, "notes": ["A learned potential took the relaxation's first steps, and DFT finished it. No distortion of lower symmetry was looked for, except any that an order of spins or orbitals brings, so the crystal may be unstable against one.", "The values with spin–orbit coupling rest on a further run, with no atom moved and the spins started along c. All the others leave it out.", "The hull is built from a list of measured and predicted phases of these elements, in the same method. Most of those were relaxed by a learned potential and then loosely by DFT, which in a few left the potential's cell as it was.", "In our tests the cohesive energies of 22 transition metals missed by 0.4 eV per atom on average, and a compound carries its elements' errors in proportion.", "The states at the Fermi level are averaged over about 0.1 eV.", "Our list of phases has no other structure of this formula, so none was compared.", "Without a U, r²SCAN can turn an insulating sulfide or selenide with moments into a metal, as r²SCAN did GaV₄S₈ in our tests, though most such metals had no gap in HSE06 either.", "r²SCAN can give a metal moments that are too large, or that the real one lacks, and can choose the wrong order."], "caution": "Some of these results are doubtful; see the notes after them.", "structure": {"cell": {"a": 3.501, "c": 9.012}, "sites": [["Ti", "1a", 0, 0, 0], ["Sn", "1d", "1/3", "2/3", 0.5], ["Se", "2h", "1/3", "2/3", 0.1752]], "relaxed_in": "r²SCAN", "before_relaxation": {"source": "a calculated one from the Alexandria database", "space_group": "P-6m2", "cell": {"a": 3.511, "c": 9.076}, "sites": [["Ti", "1a", 0, 0, 0], ["Sn", "1d", "1/3", "2/3", 0.5], ["Se", "2h", "1/3", "2/3", 0.1752]]}}, "values": {"formation_energy_eV_per_atom": -0.886, "energy_above_hull_meV_per_atom": 87, "cohesive_energy_eV_per_atom": 4.14, "band_gap_eV": 0.0, "states_at_fermi_level_per_eV_per_atom": 0.41, "unenhanced_sommerfeld_coefficient_mJ_per_K2_per_mol_of_atoms": 0.97, "density_g_per_cm3": 5.63, "volume_Å3_per_atom": 23.91, "magnetic_order": "ferromagnetic", "kind_of_order_is_decided_in_this_method": false, "net_moment_μB_per_formula_unit": 0.71, "formation_energy_with_spin_orbit_eV_per_atom": -0.883, "band_gap_with_spin_orbit_eV": 0.0, "states_at_fermi_level_with_spin_orbit_per_eV_per_atom": 0.41, "dimensions_of_bonding": 3, "is_polar": false, "nearest_neighbours_Å": {"Ti–Se": 2.56, "Sn–Se": 2.93}, "neighbours": {"Ti": "6 Se at 2.56 Å [TiSe₆ trigonal prism]", "Sn": "2 Se at 2.93 Å (180° apart) and 6 Sn at 3.50 Å", "Se": "3 Ti at 2.56 Å and 1 Sn at 2.93 Å"}, "shortest_distances_of_other_pairs_Å": {"Ti–Ti": 3.5}, "lowest_mixture_of_other_formulas": [{"formula": "TiSe2", "space_group": "P-3m1", "share_of_atoms": 0.75, "formation_energy_eV_per_atom": -1.297, "structure_is_from": "the Materials Project"}, {"formula": "Sn", "share_of_atoms": 0.25}], "energy_above_that_mixture_meV_per_atom": 87}, "notes_on_the_results": {"notes": ["Through its 6 Se, Ti shares edges with 6 Ti. That count leaves out Sn.", "The formation energy is relative to ω-Ti (lower in r²SCAN than its usual form), grey Sn and trigonal Se.", "The magnetic order is undecided, since the lowest states are too close to rank with confidence."]}, "run_times": {"relaxation_and_ground_state": ["The learned potential PET-MAD, first guess at the structure, which DFT may not use (4 atoms): 13 s on 4 vCPUs (AMD EPYC).", "r²SCAN single point, 7 runs: from 7 s (4 atoms, 147 k-points, spin-polarised) to 20 s (4 atoms, 864 k-points, spin-polarised, light settings) on 4 vCPUs (Intel Xeon), summing to 95 s.", "r²SCAN single point, 6 runs (spin-polarised): from 14 s (8 atoms, 432 k-points, light settings) to 66 s (16 atoms, 800 k-points) on 16 vCPUs, summing to 2.6 min.", "r²SCAN relaxation (4 atoms, 605 k-points, spin-polarised, 6 steps): 31 s on 4 vCPUs (Intel Xeon).", "r²SCAN relaxation, 3 runs (spin-polarised, 5 steps): from 23 s (4 atoms, 2,888 k-points) to 78 s (16 atoms, 96 k-points) on 16 vCPUs, summing to 2.2 min.", "r²SCAN single point with band energies (4 atoms, 3,200 k-points, bands at 220 k-points, spin-polarised): 28 s on 16 vCPUs (Intel Xeon).", "r²SCAN single point with density of states (4 atoms, 1,792 k-points, spin-polarised): 73 s on 4 vCPUs (Intel Xeon).", "r²SCAN+SOC single point with density of states (4 atoms, 1,792 k-points): 34 s on 16 vCPUs (Intel Xeon).", "Together these used 1.8 vCPU-hours."]}}